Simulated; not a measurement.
{"formula": "Nb2V3Mo3", "space_group": "Immm", "property": "Bader charges", "method": {"name": "r²SCAN, with Bader's analysis of the density", "program": "our DFT code", "known_error": "In our tests on over 100 crystals, our DFT code's and VASP's mean charges of an element differed by 0.01 e in the median, and by about 0.3 e at most, in perchlorates, where our DFT code's match a calculation with all the electrons."}, "notes": ["Sites are numbered by element in the order of the structure's list, and are given only where an element's atoms differ by 0.05 e or more.", "A Bader charge is not an oxidation state: in a salt it's usually smaller, and in an alloy it also counts how the atoms share the space.", "Our own script averages the atoms' charges, and gives any maximum of the density on a bond between two like atoms of a non-metal or metalloid to those atoms.", "Electrons between the atoms, as in an electride, count as an atom's unless the density has a maximum there."], "values": {"mean_charges_e": {"Nb": 0.14, "V": 0.58, "Mo": -0.68}, "charges_of_unlike_sites_e": {"V1": 0.65, "V2": 0.55}, "mean_basin_volumes_Å3": {"Nb": 16.2, "V": 11.4, "Mo": 18.4}}, "structure": {"cell": {"a": 3.123, "b": 4.487, "c": 17.385}, "sites": [["Nb", "4i", 0, 0, 0.2487], ["V", "2a", 0, 0, 0], ["V", "4j", 0.5, 0, 0.3821], ["Mo", "2c", 0.5, 0.5, 0], ["Mo", "4j", 0.5, 0, 0.1189]], "relaxed_in": "r²SCAN", "starting_structure": "a calculated one from the Alexandria database"}, "ground_state": {"method": "r²SCAN", "program": "our DFT code", "energy_above_hull_meV_per_atom": 54, "magnetic_order": "none"}, "run_times": {"this_property": ["Our DFT code, r²SCAN single point with Bader charges (8 atoms, 768 k-points): 46 s on 4 vCPUs (AMD EPYC)."]}}